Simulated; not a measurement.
{"formula": "Cr2Pd6Pt", "space_group": "Fmmm", "property": "relaxed structure and formation energy", "method": {"name": "r²SCAN", "program": "dft", "known_error": "On magnetic metals in our tests, it missed measured formation enthalpies by 0.08 eV per atom and volumes by 2% on average. Its competing phases and elements may have used any of our builds. Put on one zero, their energies agreed within 0.13 meV per atom in nine of ten, but about one magnetic run in fifty ended in another state."}, "notes": ["A learned potential took the relaxation's first steps, and DFT finished it. No distortion of lower symmetry was looked for, except any that an order of spins or orbitals brings, so the crystal may be unstable against one.", "The values with spin–orbit coupling rest on a further run, with no atom moved and the spins started along c. All the others leave it out.", "The hull is built from a list of measured and predicted phases of these elements, in the same method. Most of those were relaxed by a learned potential and then loosely by DFT, which in a few left the potential's cell as it was.", "In our tests the cohesive energies of 22 transition metals missed by 0.4 eV per atom on average, and a compound carries its elements' errors in proportion.", "The states at the Fermi level are averaged over about 0.1 eV.", "A label such as Pd1 counts that element's sites, in the structure's order.", "The formation energy is relative to antiferromagnetic bcc Cr, fcc Pd (ferromagnetic in r²SCAN, unlike the real metal; the moments lower that metal by about 10 meV per Pd atom) and fcc Pt.", "Our list of phases has no other structure of this formula, so none was compared.", "r²SCAN puts the magnetic metals Cr, Fe and Co too low in energy beside many of their compounds, so one that has been made can seem unstable, most of all where that element is among its competing phases. In our tests, the formation energies of CoSb, Co₂P, Zr₂Co, HfCo₂, FeGe, FeSi and Cr₃Si lay about 0.1 to 0.2 eV per atom above measured ones, but those of Pt's alloys with Cr or Fe (CrPt₃, FePt, FePt₃ and Fe₃Pt) lay about as far below.", "r²SCAN can give a metal moments that are too large, or that the real one lacks, and can choose the wrong order."], "structure": {"cell": {"a": 3.937, "b": 11.397, "c": 11.818}, "sites": [["Cr", "8i", 0, 0, 0.3366], ["Pd", "8h", 0, 0.3346, 0], ["Pd", "16m", 0, 0.1612, 0.1692], ["Pt", "4a", 0, 0, 0]], "relaxed_in": "r²SCAN", "before_relaxation": {"source": "a calculated one from the Alexandria database", "space_group": "Fmmm", "cell": {"a": 3.954, "b": 11.476, "c": 11.916}, "sites": [["Cr", "8i", 0, 0, 0.3427], ["Pd", "8h", 0, 0.3336, 0], ["Pd", "16m", 0, 0.1588, 0.1707], ["Pt", "4a", 0, 0, 0]]}}, "values": {"formation_energy_eV_per_atom": -0.164, "energy_above_hull_meV_per_atom": 18, "cohesive_energy_eV_per_atom": 4.3, "band_gap_eV": 0.0, "states_at_fermi_level_per_eV_per_atom": 1.06, "unenhanced_sommerfeld_coefficient_mJ_per_K2_per_mol_of_atoms": 2.51, "density_g_per_cm3": 11.74, "volume_Å3_per_atom": 14.73, "magnetic_order": "antiferromagnetic", "kind_of_order_is_decided_in_this_method": true, "net_moment_μB_per_formula_unit": 0.0, "formation_energy_with_spin_orbit_eV_per_atom": -0.16, "band_gap_with_spin_orbit_eV": 0.0, "states_at_fermi_level_with_spin_orbit_per_eV_per_atom": 1.08, "dimensions_of_bonding": 3, "is_polar": false, "nearest_neighbours_Å": {"Cr–Pd": 2.69, "Pd–Pt": 2.72}, "neighbours": {"Cr": "8 Pd (4 at 2.69 and 4 at 2.70 Å), 2 Pt at 2.76 Å and 2 Cr at 2.84 Å [cuboctahedron]", "Pd1": "2 Cr at 2.70 Å, 2 Pt at 2.73 Å and 8 Pd (2 at 2.76 and 6 at 2.81 Å) [cuboctahedron]", "Pd2": "3 Cr (2 at 2.69 and 1 at 2.70 Å), 1 Pt at 2.72 Å and 8 Pd at 2.74 to 2.82 Å [cuboctahedron]", "Pt": "8 Pd (4 at 2.72 and 4 at 2.73 Å) and 4 Cr at 2.76 Å [cuboctahedron]"}, "shortest_distances_of_other_pairs_Å": {"Pt–Pt": 3.94}, "lowest_mixture_of_other_formulas": [{"formula": "CrPd8", "space_group": "I4/mmm", "share_of_atoms": 0.6, "formation_energy_eV_per_atom": -0.078, "structure_is_from": "OQMD"}, {"formula": "CrPt", "space_group": "P4/mmm", "share_of_atoms": 0.222, "formation_energy_eV_per_atom": -0.477, "structure_is_from": "the Materials Project"}, {"formula": "CrPd3", "space_group": "Pm-3m", "share_of_atoms": 0.178, "formation_energy_eV_per_atom": -0.161, "structure_is_from": "the Materials Project"}], "energy_above_that_mixture_meV_per_atom": 18}, "run_times": {"relaxation_and_ground_state": ["The learned potential PET-OMat, first guess at the structure, which DFT may not use (9 atoms): 9 s on 4 vCPUs (AMD EPYC).", "r²SCAN single point, 5 runs (9 atoms, spin-polarised): from 12 s (81 k-points) to 33 s (375 k-points, light settings) on 4 vCPUs (AMD EPYC), summing to 1.9 min.", "r²SCAN single point, 11 runs (spin-polarised): from 9 s (18 atoms, 160 k-points, light settings) to 37 s (18 atoms, 324 k-points) on 16 vCPUs (AMD EPYC), summing to 3.6 min.", "r²SCAN relaxation, 3 runs (spin-polarised): from 19 s (9 atoms, 375 k-points, 5 steps) to 46 s (18 atoms, 180 k-points, 6 steps) on 16 vCPUs (AMD EPYC), summing to 88 s.", "r²SCAN single point with band energies (9 atoms, 648 k-points, bands at 259 k-points, spin-polarised): 46 s on 16 vCPUs (AMD EPYC).", "r²SCAN single point with density of states (9 atoms, 192 k-points, 1,536-point k-mesh for the density of states, spin-polarised): 25 s on 16 vCPUs (AMD EPYC).", "r²SCAN+SOC single point with density of states (9 atoms, 192 k-points, 1,536-point k-mesh for the density of states): 81 s on 16 vCPUs (AMD EPYC).", "Together these used 2.2 vCPU-hours."]}}